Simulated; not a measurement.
{"formula": "Ti2NiZn", "space_group": "P4/mmm", "property": "magnetic ground state among collinear orders", "method": {"name": "r²SCAN", "program": "dft", "known_error": "On metals of V to Ni other than oxides and halides in our tests, it told rightly whether a magnet has a net moment or is an antiferromagnet in 82 of 96, made strong magnets' net moments 14% too large on average, and gave moments to 13 of 22 that have no magnetic order. Its competing phases and elements may have used any of our builds. Put on one zero, their energies agreed within 0.13 meV per atom in nine of ten, but about one magnetic run in fifty ended in another state."}, "notes": ["The moments are spins alone, and a site's is that within a sphere whose radius is about 0.4 of its atom's shortest bond.", "Plain r²SCAN's moments in the antiferromagnetic metals that we tested were about right where the measured ones are large, but 1 to 2 μB too high where those are about 2 μB or less. Plain r²SCAN also gives moments, small or large, to many metals that have no magnetic order."], "caution": "Some of these results are doubtful; see the notes after them.", "structure": {"cell": {"a": 3.059, "c": 6.183}, "sites": [["Ti", "2g", 0, 0, 0.2337], ["Ni", "1c", 0.5, 0.5, 0], ["Zn", "1d", 0.5, 0.5, 0.5]], "relaxed_in": "r²SCAN", "starting_structure": "a calculated one from the Alexandria database"}, "values": {"magnetic_order": "antiferromagnetic", "kind_of_order_is_decided_in_this_method": true, "net_moment_μB_per_formula_unit": 0.0, "site_moments_μB": {"Ti": [0.63, -0.63], "Ni": [0.56, -0.56]}, "list_of_orders": [{"order": "the ground state's order (spins opposed in none of the Ni–Ti pairs at 2.60 Å, none of the Ni–Ni pairs at 3.02 Å, all of the Ti–Ti pairs at 3.36 Å and all of the Ni–Ni pairs at 6.32 Å)", "energy_meV_per_magnetic_atom": -14.1}, {"order": "parallel spins", "energy_meV_per_magnetic_atom": 0}, {"order": "spins opposed in half of the Ni–Ti pairs at 2.60 Å, half of the Ni–Ni pairs at 3.02 Å, none of the Ti–Ti pairs at 3.36 Å and none of the Ni–Ni pairs at 6.32 Å (0.4 μB on Ti and 0.3 μB on Ni)", "energy_meV_per_magnetic_atom": 26}]}, "ground_state": {"method": "r²SCAN", "program": "dft", "energy_above_hull_meV_per_atom": 43}, "notes_on_the_results": {"notes": ["By their coarse meshes of k-points, the list's energies can be several meV off.", "Spins are parallel out to 3.06 Å, and opposed in all of the Ti–Ti pairs at 3.29 Å and in none at 4.21 Å. The spins form (001) layers 1.4 to 3.3 Å apart, three up and three down.", "This is the lowest state found from 14 collinear starts. The list's distances and energies, per Ti or Ni atom, are from rougher runs with fewer k-points, on the structure relaxed from parallel spins. With the two compared states relaxed and with the full k-points, this state lies 16.8 meV per Ti or Ni atom below parallel spins. The list leaves out further states, from +26 up."]}}